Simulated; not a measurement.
{"formula": "Sc5Ru6Si", "space_group": "Immm", "property": "orbital make-up of the electronic states", "method": {"name": "r²SCAN, with Löwdin's projections of the states", "program": "our DFT code", "known_error": "In our tests on 61 crystals, our DFT code and VASP agreed within 0.05 eV on a centre and 1 point on a share nine times in ten, but another choice of orbitals often changes a share by 10 to 60% of itself, and typically moves a centre by 0.1 eV, or by 0.3 for an early metal's d and 0.7 for a metal's p."}, "notes": ["Our DFT code projects the states on free atoms' orbitals, made orthogonal by Löwdin's method, and our own script averages over energy, so counts and shares are approximate.", "A shell's centre is the mean energy of the middle 80% of its filled states, over all its element's atoms, and its marks are the means around their 10% and 90% points. Its count includes its share of the bonds, so a formally empty shell has one too.", "Energies are from the Fermi level, and states are counted down to −12 eV, or −17 for Sc 3d and Si 3p. A shell may have gaps between its marks, so its centre is a mean and needn't be a level. Weight in a distant band can pull a mark far out, and the centre too.", "Densities of states are of both spins, and are converged to about 5%, except beside narrow peaks and in dips. Those at the Fermi level are averaged over about 0.1 eV, so beside a steep edge they take in its tail.", "The rest of the states lies in shells that aren't named, such as most elements' outer s, or in no orbital, as between the atoms. Most metals' empty p shells aren't projected on, so their neighbours' counts and shares take in part of that weight.", "The d shell of Sc is wide enough to take in part of the neighbours' states, so its weight in the filled states and at the Fermi level can be too high."], "structure": {"cell": {"a": 4.437, "b": 6.314, "c": 13.298}, "sites": [["Sc", "2a", 0, 0, 0], ["Sc", "4i", 0, 0, 0.3375], ["Sc", "4j", 0.5, 0, 0.1675], ["Ru", "4h", 0, 0.2366, 0.5], ["Ru", "8l", 0, 0.2573, 0.16], ["Si", "2d", 0.5, 0, 0.5]], "relaxed_in": "r²SCAN", "starting_structure": "a calculated one from the Alexandria database"}, "values": {"filled_shells": {"Sc 3d": {"electrons_per_atom": 1.8, "centre_eV": -1.94, "lower_mark_eV": -3.6, "upper_mark_eV": -0.5}, "Ru 4d": {"electrons_per_atom": 7.6, "centre_eV": -1.81, "lower_mark_eV": -3.4, "upper_mark_eV": -0.5}, "Si 3p": {"electrons_per_atom": 2.7, "centre_eV": -3.8, "lower_mark_eV": -4.9, "upper_mark_eV": -1.0}}, "states_at_the_fermi_level_per_eV_per_atom": 0.52, "mean_states_per_eV_per_atom_in_ranges_from_the_fermi_level": {"−1.5 to 0 eV": 1.39, "−0.3 to 0 eV": 0.89, "0 to 0.3 eV": 0.43, "0 to 1.5 eV": 0.29}, "shares_at_the_fermi_level_percent": {"Ru 4d": 61, "Sc 3d": 18, "Si 3p": 3, "the rest": 18}, "states_at_the_fermi_level_per_eV_per_atom_of_its_element": {"Sc 3d": 0.23, "Ru 4d": 0.64, "Si 3p": 0.2}}, "ground_state": {"method": "r²SCAN", "program": "our DFT code", "energy_above_hull_meV_per_atom": 19, "magnetic_order": "none"}, "notes_on_the_results": {"notes": ["Within 1.5 eV of the Fermi level the density of states, per eV and atom and averaged over about 0.1 eV, is highest (1.71) at −1.25 eV. Within 1.5 eV of the Fermi level it is lowest (0.046) at +1.30 eV."]}, "run_times": {"this_property": ["Our DFT code, r²SCAN single point with density of states (12 atoms, 9×9×9 k-mesh, 16×16×16 k-mesh for the density of states): 67 s on 16 vCPUs (AMD EPYC)."]}}